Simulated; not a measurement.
{"formula": "Mg5Al2", "space_group": "Ibam", "property": "relaxed structure and formation energy", "method": {"name": "r²SCAN", "program": "dft", "known_error": "On alloys and other crystals with few anions or none in our tests, it missed measured formation enthalpies by 0.05 eV per atom and volumes by 1.5% on average. Its competing phases and elements may have used any of our builds. Put on one zero, their energies agreed within 0.13 meV per atom in nine of ten, but about one magnetic run in fifty ended in another state."}, "notes": ["A learned potential took the relaxation's first steps, and DFT finished it. No distortion of lower symmetry was looked for, except any that an order of spins or orbitals brings, so the crystal may be unstable against one.", "The hull is built from a list of measured and predicted phases of these elements, in the same method. Most of those were relaxed by a learned potential and then loosely by DFT, which in a few left the potential's cell as it was.", "The states at the Fermi level are averaged over about 0.1 eV.", "A label such as Mg1 counts that element's sites, in the structure's order.", "The formation energy is relative to hcp Mg and fcc Al.", "Our list of phases has no other structure of this formula, so none was compared."], "structure": {"cell": {"a": 7.118, "b": 13.743, "c": 6.068}, "sites": [["Mg", "4a", 0, 0, 0.25], ["Mg", "8g", 0, 0.2328, 0.25], ["Mg", "8j", 0.1607, 0.4134, 0], ["Al", "8j", 0.2339, 0.6222, 0]], "relaxed_in": "r²SCAN", "before_relaxation": {"source": "a calculated one, made by putting other elements into a structure from the Materials Project or the Crystallography Open Database and relaxing it with the learned potential PET-OMat", "space_group": "Ibam", "cell": {"a": 7.127, "b": 13.805, "c": 6.081}, "sites": [["Mg", "4a", 0, 0, 0.25], ["Mg", "8g", 0, 0.2328, 0.25], ["Mg", "8j", 0.1592, 0.4145, 0], ["Al", "8j", 0.2341, 0.6224, 0]]}}, "values": {"formation_energy_eV_per_atom": 0.02, "energy_above_hull_meV_per_atom": 33, "cohesive_energy_eV_per_atom": 2.23, "band_gap_eV": 0.0, "states_at_fermi_level_per_eV_per_atom": 0.37, "unenhanced_sommerfeld_coefficient_mJ_per_K2_per_mol_of_atoms": 0.86, "density_g_per_cm3": 1.96, "volume_Å3_per_atom": 21.2, "magnetic_order": "none", "dimensions_of_bonding": 3, "is_polar": false, "nearest_neighbours_Å": {"Mg–Al": 2.85}, "neighbours": {"Mg1": "4 Al at 2.95 Å and 8 Mg (2 at 3.03, 4 at 3.09 and 2 at 3.20 Å) [cuboctahedron]", "Mg2": "4 Al (2 at 2.86 and 2 at 3.01 Å) and 9 Mg at 3.03 to 3.59 Å", "Mg3": "4 Al (1 at 2.85, 1 at 2.92 and 2 at 3.12 Å) and 7 Mg at 3.09 to 3.49 Å", "Al": "10 Mg at 2.85 to 3.12 Å"}, "lowest_mixture_of_other_formulas": [{"formula": "Mg3Al2", "space_group": "P4_132", "share_of_atoms": 0.714, "formation_energy_eV_per_atom": -0.018, "structure_is_from": "OQMD"}, {"formula": "Mg", "share_of_atoms": 0.286}], "energy_above_that_mixture_meV_per_atom": 33}, "notes_on_the_results": {"notes": ["The relaxed crystal is itself among the listed phases, one built by analogy with a form of Mg₅Ga₂.", "No lower state came from starting with parallel or opposed spins."]}, "run_times": {"relaxation_and_ground_state": ["The learned potential PET-MAD, first guess at the structure, which DFT may not use (14 atoms): 13 s on 4 vCPUs (AMD EPYC).", "r²SCAN single point, 2 runs (14 atoms): 11 s (120 k-points, light settings) and 18 s (32 k-points, spin-polarised) on 4 vCPUs (AMD EPYC).", "r²SCAN single point, 8 runs: from 7 s (14 atoms, 120 k-points, spin-polarised, light settings) to 18 s (28 atoms, 60 k-points, spin-polarised, light settings) on 16 vCPUs, summing to 89 s.", "r²SCAN relaxation, 2 runs (14 atoms, 4 steps): 8 s (128 k-points) and 12 s (320 k-points) on 16 vCPUs (AMD EPYC).", "r²SCAN single point with band energies (14 atoms, 147 k-points, bands at 132 k-points): 12 s on 16 vCPUs (AMD EPYC).", "Together these used 35 vCPU-minutes."]}}